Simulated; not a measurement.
{"formula": "La3Pd2Ge4", "space_group": "C2/m", "property": "optical response and colour of a metal", "method": {"name": "r²SCAN", "program": "dft", "known_error": "In our tests on 21 metals, its reflectance near 633 nm missed the measured one by 4 percentage points in the median, but by 19 to 28 in copper, TiN and AuAl₂, and in an earlier test by 38 in VN."}, "notes": ["The spectrum is that of independent particles, without local fields or spin–orbit coupling. The free electrons' damping isn't calculated, but taken as 0.1 eV. The transitions between bands are smeared by 0.1 eV, and their lifetimes, which would smooth peaks and dips, are left out.", "A reflectance is a flat surface's at normal incidence, and the colour is that of its mirror reflection in daylight. They and ε are means over polarisations. The film is free-standing and has that mean ε, and the sunlight is AM1.5G. The sphere is far smaller than the wavelength, and a value for a range is a mean over photon energy.", "r²SCAN misplaces the f levels of La, so the transitions from or to them are unreliable.", "The lowest plasmon is taken as the first energy at which ε₁ rises through zero with an ε₂ under 2, or under 5 if that zero is sharp. The strongest peak of energy loss can lie far higher. Over 8 eV ε₁ often grazes zero, so the plasmon can be many eV wide, and another zero could have counted. Its energy hasn't been tested against measurement."], "structure": {"cell": {"a": 11.464, "b": 4.339, "c": 8.606, "beta": 101.47}, "sites": [["La", "2a", 0, 0, 0], ["La", "4i", 0.3351, 0, 0.3353], ["Pd", "4i", 0.3915, 0, 0.7206], ["Ge", "4i", 0.0526, 0, 0.385], ["Ge", "4i", 0.2775, 0, 0.9357]], "relaxed_in": "r²SCAN", "starting_structure": "a calculated one from the Alexandria database"}, "values": {"unscreened_plasma_energy_of_free_electrons_eV": 2.62, "least_unscreened_plasma_energy_over_polarisations_eV": 1.97, "polarisation_of_plasmon_and_onset": "in the direction in which the crystal conducts best", "lowest_plasmon_eV": 13.0, "interband_onset_eV": null, "reflectance_percent": {"450 nm": 43, "550 nm": 42, "633 nm": 44, "650 nm": 44}, "permittivity_at_633_nm": {"ε1": 4.0, "ε2": 14}, "interband_ε2": {"0.5 eV": 40, "0.75 eV": 34, "1 eV": 28, "1.25 eV": 22, "1.5 eV": 18, "2 eV": 14, "3 eV": 12, "5 eV": 9.0}, "colour_CIELAB": {"L*": 71, "a*": 2, "b*": -1, "C*": 2}, "sunlight_absorbed_by_an_opaque_piece_percent": 51, "daylight_through_a_10_nm_film_percent": 33, "width_of_hyperbolic_range_eV": 0.0, "absorption_of_a_small_sphere_in_water_um2_per_um3": {"400 to 700 nm": 16, "700 to 1350 nm": 6.5}, "mean_interband_ε2_from_800_to_2500_nm": 28}, "ground_state": {"method": "r²SCAN", "program": "dft", "energy_above_hull_meV_per_atom": 1, "magnetic_order": "none"}, "notes_on_the_results": {"notes": ["The free electrons' plasma energy is 2.62 eV (2.9 at 28° from a, 2.9 along b and 2.0 at 39° from c). The plasmon is given for light polarised in the direction in which the crystal conducts best. That polarisation's ε₁ first rises through zero at 0.77 eV, but with an ε₂ of 22 that is too damped to count as a plasmon. The lowest zero that is sharp, or has little loss, is the plasmon at 13.00 eV.", "For light polarised in the direction in which the crystal conducts best, the ε₂ of the transitions between bands is already over 1 at 0.3 eV, the lowest energy that is looked at, so no onset is given. A clear window, in which it stays under 1 just above the plasmon, is looked for only where the plasmon lies under 5 eV.", "At 633 nm, depending on the polarisation, the reflectance runs from 40 to 47%, a contrast of 7 points.", "The absorption of a small sphere of it in water has no strong, clear peak between 0.5 and 5 eV, but rises to 54 μm² per μm³ by 5 eV. The sphere's plasmon needs ε₁ near −3.5 and a small ε₂.", "From 0.3 eV, the lowest energy that is looked at, to 1.85 eV, ε₁ is negative for one polarisation and positive for another, and that is the widest of several such stretches. But to count as hyperbolic it has to be larger in size than ε₂ in both, and no such range is 0.05 eV wide. Within that stretch it comes nearest at 0.44 eV, where ε is −20 + 43i at 37° from a and 16 + 35i at 48° from c."]}, "run_times": {"this_property": ["r²SCAN single point with independent-particle optics (9 atoms, 300 k-points, 168 bands, k·p interpolation between the k-points): 4.0 min on 4 vCPUs (AMD EPYC)."]}}